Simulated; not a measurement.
{"formula": "CePt2", "space_group": "Fd-3m", "property": "relaxed structure and ground state", "method": {"name": "PBE", "program": "VASP 6.6.1", "in_general": "The crystal is relaxed with density functional theory in VASP, a plane-wave PAW code, using PBE, a GGA functional, with spin. DFT starts from a learned potential's guess (PET-MAD or PET-OMat) where that lies near the starting structure, and from the starting structure too where the guess goes far. A few collinear magnetic orders are tried wherever a moment survives, and the relaxation keeps the starting symmetry unless such an order lowers it. All this is at 0 K, for perfectly ordered crystals, without zero-point energy, spin–orbit coupling, a Hubbard U or long-range dispersion forces. VASP gives the energies, forces and stresses, and our own optimiser moves the atoms and the cell, with the stress corrected for the finite cutoff."}, "notes": ["Ce's 4f electrons are in the valence. Functionals often place such levels poorly, and we haven't tested PBE on them."], "caution": "Some of these results are doubtful; see the notes after them.", "structure": {"origin_choice": 2, "cell": {"a": 7.767}, "sites": [["Ce", "8a", 0.125, 0.125, 0.125], ["Pt", "16d", 0.5, 0.5, 0.5]], "relaxed_in": "PBE", "starting_structure": "a calculated one from the Materials Project", "before_relaxation": {"space_group": "Fd-3m", "origin_choice": 2, "cell": {"a": 7.762}, "sites": [["Ce", "8a", 0.125, 0.125, 0.125], ["Pt", "16d", 0.5, 0.5, 0.5]]}}, "values": {"volume_Å3_per_atom": 19.52, "density_g_per_cm3": 15.03, "formation_energy_eV_per_atom": -1.0, "band_gap_eV": 0.0, "magnetic_order": "antiferromagnetic", "net_spin_moment_μB_per_formula_unit": 0.0, "largest_atomic_spin_moment_μB": 0.68}, "notes_on_the_results": {"notes": ["Relaxed CePt₂: space group Fd-3m, 6 atoms in the primitive cell, 19.52 Å³ per atom, 15.03 g/cm³", "Neighbours: Ce has 12 Pt at 3.22 Å and 4 Ce at 3.36 Å. Pt has 6 Pt at 2.75 Å and 6 Ce at 3.22 Å [icosahedron].", "Formation energy: −1.000 eV per atom, from fcc Ce (space group Fm-3m) and fcc Pt (space group Fm-3m).", "Magnetism: antiferromagnetic, with no net moment. Spins are opposed in 1/4 of the Ce–Ce pairs at 3.36 Å. The spins form (111) layers 1.1 to 3.4 Å apart, two up and two down. The moments within atomic spheres, whose radii are about 0.4 of each atom's shortest bond and so grow with it, are Ce ±0.68 μB.", "This is the lowest state found from seven collinear starts. On the structure relaxed from parallel spins, rougher runs with fewer k-points give the states these energies in meV per Ce, by the share of Ce–Ce pairs that are opposed: this order (1/4 at 3.36 Å and half at 5.49 Å), −15.1; 2/3 at 5.49 Å (0.6 μB on only half of the Ce), −5.6; no moments, 0. With each relaxed and with the full k-points, this state lies 18.7 meV per Ce below the state without moments.", "This order shifts atoms by up to 0.01 Å, which is averaged out in the structure above.", "Band gap (PBE): none, so it is a metal. The density of states at the Fermi level, averaged over about 0.1 eV, is 2.31 per eV per atom."]}, "run_times": {"this_calculation": ["VASP, PBE single point, 11 runs: from 54 s (6 atoms, 4×4×4 k-mesh, spin-polarised, light settings) to 27 min (12 atoms, 256 k-points, spin-polarised) on 16 vCPUs, summing to 73 min.", "The learned potential PET-OMat, finite-difference Hessian to precondition DFT's relaxation, 4 runs: from 8 s to 15 s (both of those: 12 atoms) on 4 vCPUs, summing to 42 s.", "VASP, PBE relaxation, 4 runs: from 1.8 min (6 atoms, 6×6×6 k-mesh, 2 steps) to 24 min (12 atoms, 108 k-points, spin-polarised, 4 steps) on 16 vCPUs, summing to 41 min.", "VASP, PBE single point with band energies, 2 runs (12 atoms, 256 k-points, bands at 68 k-points, spin-polarised): 35 to 43 min each on 16 vCPUs.", "Together these used 51 vCPU-hours."]}}